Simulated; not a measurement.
{"formula": "HfBi2", "space_group": "I4/mcm", "property": "plasma frequency and Fermi velocity", "method": {"name": "r²SCAN+rVV10", "program": "The DFT code and BoltzTraP2 26.3.1", "known_error": "In our tests on 28 metals, its plasma frequencies missed the measured ones by 13% in the median and were mostly too high, most of all in the magnets Fe and FeSn, at 1.7 and 2.6 times the measured."}, "notes": ["BoltzTraP2 interpolated the bands from 834 irreducible k-points. The sums over the Fermi surface are at 300 K, without spin–orbit coupling. The plasma frequency is Drude's, unscreened. All electrons are taken to have one mean free path λ, which isn't calculated. Correlations that make electrons heavier are left out."], "values": {"plasma_frequency_eV": 2.52, "rms_fermi_velocity_1e5_m_per_s": 5.04, "resistivity_times_mean_free_path_1e-16_ohm_m2": 42.5, "lowest_plasma_frequency_eV": 2.26, "highest_plasma_frequency_eV": 2.98, "resistivity_times_mean_free_path_along_best_axis_1e-16_ohm_m2": 32.5, "resistivity_times_mean_free_path_along_worst_axis_1e-16_ohm_m2": 50.1}, "structure": {"cell": {"a": 7.098, "c": 6.162}, "sites": [["Hf", "4a", 0, 0, 0.25], ["Bi", "8h", 0.1523, 0.6523, 0]], "relaxed_in": "r²SCAN+rVV10", "starting_structure": "a calculated one from the Open Quantum Materials Database"}, "ground_state": {"method": "r²SCAN+rVV10", "program": "dft", "energy_above_hull_meV_per_atom": 0, "magnetic_order": "none"}, "notes_on_the_results": {"notes": ["The plasma frequency is 2.26 eV in the ab plane and 2.98 along c, with a root mean square of 2.52. On their own k-mesh, these sums have 0.25 states per eV and atom at the Fermi level.", "The resistivity times λ is 50.1 × 10⁻¹⁶ Ω m² in the ab plane and 32.5 along c, with a harmonic mean of 42.5.", "The remaining notes are on the crystal's structure and ground state.", "Spin–orbit coupling takes the ground state's density of states at the Fermi level from 0.25 to 0.44 per eV per atom."]}, "run_times": {"this_property": ["r²SCAN+rVV10 single point with band energies, 2 runs (6 atoms, 7×7×7 k-mesh): 15 s (bands at 59 k-points) and 17 s (bands at 126 k-points) on 4 vCPUs (AMD EPYC).", "r²SCAN+rVV10 single point with band energies, 5 runs (6 atoms, 7×7×7 k-mesh): from 9 s (bands at 349 k-points) to 18 s (bands at 320 k-points) on 16 vCPUs (AMD EPYC), summing to 67 s.", "BoltzTraP2, band interpolation and Boltzmann transport, 4 runs (6 atoms, 5 bands): from 7 s (59 irreducible k-points) to 11 s (834 irreducible k-points) on 4 vCPUs (AMD EPYC), summing to 33 s.", "Together these used 22 vCPU-minutes."]}}